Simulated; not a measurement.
{"formula": "ZnBe2S3", "space_group": "Fdd2", "property": "surface energy and band edges", "of": {"face": "(1 0 0)", "termination": "S, with ZnBe2S at 0.12 Å beneath it as cut"}, "method": {"name": "r²SCAN on a slab, with HSE06 for the band edges that are marked so", "program": "dft", "known_error": "In our tests on ten faces, ionisation energies were on average 0.4 eV off in HSE06 and 0.8 in r²SCAN, and up to 1.1 and 1.7 too low (MgO), and seven faces' affinities 0.3 and 0.4 eV off on average, and up to 0.9 and 1.2; the surface energy is untested."}, "notes": ["The band edges are the crystal's own, and leave out the face's states in the gap.", "The cut breaks 7.4 Be–S (2.09 to 2.15 Å) and 3.7 Zn–S (2.30 to 2.31 Å) bonds per nm², for the two new faces together.", "The slab is bare and stoichiometric. A learned potential (PET-OMat) chose its cut and starting positions, from which r²SCAN relaxed it, with its middle held. A reconstruction may have been missed.", "The remaining notes are on the crystal's structure and ground state.", "The gap in r²SCAN is typically 20 to 30% too narrow, by our tests."], "structure": {"cell": {"a": 7.148, "b": 21.424, "c": 10.031}, "sites": [["Zn", "16b", 0.0017, 0.1696, 0], ["Be", "8a", 0, 0, 0.0005], ["Be", "8a", 0, 0, 0.4999], ["Be", "16b", 0.0009, 0.1656, 0.4991], ["S", "16b", 0.0018, 0.2576, 0.1332], ["S", "16b", 0.0161, 0.4212, 0.6233], ["S", "16b", 0.0162, 0.0825, 0.6174]], "relaxed_in": "r²SCAN", "starting_structure": "a calculated one from the Alexandria database", "slab": {"atoms": 120, "thickness_A": 17.9, "surface_cell": {"a": 10.03, "b": 11.83, "gamma": 115.1}}}, "values": {"surface_energy_J_per_m2": 0.61, "ionisation_energy_eV": 6.53, "electron_affinity_eV": 2.98, "ionisation_energy_hse06_eV": 6.92, "electron_affinity_hse06_eV": 2.82, "gap_at_face_eV": 3.41, "empty_surface_states_below_conduction_bottom_eV": 0.14, "tensile_surface_stress_averaged_over_directions_N_per_m": 0.4, "outer_atoms_move_out_from_slab_middle_A": {"S": {"least": 0.05, "greatest": 0.2}}}, "ground_state": {"method": "r²SCAN", "program": "dft", "energy_above_hull_meV_per_atom": 19, "magnetic_order": "none"}, "run_times": {"this_property": ["The learned potential PET-OMat, first guess at the structure, which DFT may not use (24 atoms): 12 s on 4 vCPUs (AMD EPYC).", "The learned potential PET-OMat, screening and relaxations of candidate slabs, 4 runs: from 10 s (at most 128 atoms) to 6.5 min (at most 128 atoms, 14 faces) on 16 vCPUs, summing to 8.8 min.", "r²SCAN relaxation in a fixed cell, 6 runs (cell with vacuum): from 15 s (24 atoms, 9 k-points, 4 steps) to 2.8 min (216 atoms, 4 k-points, 4 steps) on 16 vCPUs (AMD EPYC), summing to 6.5 min.", "r²SCAN single point, 5 runs (24 atoms): from 18 s (4 k-points, cell with vacuum) to 35 s (56 k-points) on 4 vCPUs (AMD EPYC), summing to 2.2 min.", "r²SCAN single point, 8 runs (cell with vacuum): from 20 s (72 atoms, 4 k-points) to 2.2 min (216 atoms, 4 k-points) on 16 vCPUs (AMD EPYC), summing to 8.0 min.", "r²SCAN single point with band energies, 3 runs (cell with vacuum): from 62 s (48 atoms, 16 k-points, bands at 20 k-points) to 9.3 min (216 atoms, 4 k-points, bands at 14 k-points) on 16 vCPUs (AMD EPYC), summing to 13 min.", "r²SCAN single point with band energies, 2 runs (24 atoms, bands at 1 k-point): 24 s (15 k-points) and 32 s (25 k-points) on 4 vCPUs (AMD EPYC).", "HSE06 single point with band energies (24 atoms, 15 k-points, bands at 1 k-point): 26 s on 16 vCPUs (AMD EPYC).", "HSE06 single point, 3 runs (cell with vacuum): from 62 s (24 atoms, 4 k-points) to 34 min (72 atoms, 4 k-points) on 16 vCPUs (AMD EPYC), summing to 41 min.", "Together these used 21 vCPU-hours.", "These runs were for 3 cuts of its faces together."]}}